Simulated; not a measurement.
{"formula": "Rb2SiSe2S", "space_group": "C2/m", "property": "effective masses", "method": {"name": "r²SCAN+rVV10 without spin–orbit coupling or phonons, as the bare bands' conductivity masses, averaged over each edge's carriers at 300 K", "program": "The DFT code and BoltzTraP2 26.3.1", "known_error": "We have no test on bands as narrow as its holes', whose masses depend strongly on the functional, and whose real carriers often hop as small polarons, while in our tests the electrons' masses of 12 semiconductors were 8% off HSE06's."}, "notes": ["A carrier's mass is the harmonic mean over directions.", "The distance to the next band is the least at one k-point, among the states within 0.1 eV of the edge.", "Coordinates of k are in the reciprocal axes of the conventional cell.", "The remaining notes are on the crystal's structure and ground state.", "The gap in r²SCAN+rVV10 is typically 20 to 30% too narrow, by our tests."], "values": {"electron_mass_mₑ": 0.98, "electron_masses_by_direction_mₑ": {"at 16° from [101]": 0.68, "along b": 0.85, "at 6° from [10−1]": 2.4}, "electron_density_of_states_mass_mₑ": 1.1, "effective_density_of_conduction_states_at_300_K_per_cm3": 2.8e+19, "conduction_bottom_at": "zone-boundary point k = (1, 0, −0.5)", "distance_to_the_next_conduction_band_eV": 0.67, "hole_mass_mₑ": 3.3, "hole_masses_by_direction_mₑ": {"along b": 2.0, "at 12° from the normal to the ab plane": 3.4, "at 12° from a": 9.0}, "hole_density_of_states_mass_mₑ": 5.0, "effective_density_of_valence_states_at_300_K_per_cm3": 2.8e+20, "valence_top_at": "Γ", "distance_to_the_next_valence_band_eV": 0.0}, "structure": {"cell": {"a": 13.671, "b": 6.968, "c": 9.832, "beta": 125.86}, "sites": [["Rb", "4i", 0.0814, 0, 0.3564], ["Rb", "4i", 0.2976, 0, 0.1838], ["Si", "4i", 0.3881, 0, 0.825], ["Se", "4i", 0.2069, 0, 0.7744], ["Se", "4i", 0.3926, 0, 0.6033], ["S", "4g", 0, 0.267, 0]], "relaxed_in": "r²SCAN+rVV10", "starting_structure": "a calculated one, made by putting other elements into a structure from the Materials Project or the Crystallography Open Database and relaxing it with the learned potential PET-OMat"}, "ground_state": {"method": "r²SCAN+rVV10", "program": "dft", "energy_above_hull_meV_per_atom": 0, "magnetic_order": "none"}, "run_times": {"this_property": ["r²SCAN+rVV10 single point with band energies, 5 runs (12 atoms, 30 k-points): from 7 s (bands at 46 k-points) to 24 s (bands at 320 k-points) on 16 vCPUs (AMD EPYC), summing to 77 s.", "BoltzTraP2, band interpolation and Boltzmann transport (12 atoms, 7 bands, 537 irreducible k-points): 4 s on 4 vCPUs (Intel Xeon).", "Together these used 21 vCPU-minutes."]}}